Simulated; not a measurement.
{"formula": "Zn2Mo3O8", "space_group": "P6_3mc", "property": "relaxed structure and ground state", "method": {"name": "PBE", "program": "VASP 6.6.1", "in_general": "The crystal is relaxed with density functional theory in VASP, a plane-wave PAW code, using PBE, a GGA functional, with spin. DFT starts from a learned potential's guess (PET-MAD or PET-OMat) where that lies near the starting structure, and from the starting structure too where the guess goes far. A few collinear magnetic orders are tried wherever a moment survives, and the relaxation keeps the starting symmetry unless such an order lowers it. All this is at 0 K, for perfectly ordered crystals, without zero-point energy, spin–orbit coupling, a Hubbard U or long-range dispersion forces. VASP gives the energies, forces and stresses, and our own optimiser moves the atoms and the cell, with the stress corrected for the finite cutoff."}, "structure": {"cell": {"a": 5.811, "c": 10.073}, "sites": [["Zn", "2b", "1/3", "2/3", 0], ["Zn", "2b", "1/3", "2/3", 0.4327], ["Mo", "6c", 0.1454, 0.8546, 0.6989], ["O", "2a", 0, 0, 0.059], ["O", "2b", "1/3", "2/3", 0.8041], ["O", "6c", 0.1659, 0.8341, 0.3147], ["O", "6c", 0.488, 0.512, 0.5848]], "relaxed_in": "PBE", "starting_structure": "a measured one from the Crystallography Open Database", "before_relaxation": {"space_group": "P6_3mc", "cell": {"a": 5.784, "c": 9.9}, "sites": [["Zn", "2b", "1/3", "2/3", 0], ["Zn", "2b", "1/3", "2/3", 0.4353], ["Mo", "6c", 0.146, 0.854, 0.6986], ["O", "2a", 0, 0, 0.0567], ["O", "2b", "1/3", "2/3", 0.8034], ["O", "6c", 0.1672, 0.8328, 0.3152], ["O", "6c", 0.4884, 0.5116, 0.5823]]}}, "values": {"volume_Å3_per_atom": 11.33, "density_g_per_cm3": 6.16, "formation_energy_eV_per_atom": -1.793, "band_gap_eV": 1.67, "least_direct_gap_eV": 1.7, "magnetic_order": "none"}, "measured": ["Measured at an unlisted temperature: a = 5.784 Å and c = 9.900 Å (Abe et al., Journal of Solid State Chemistry, 2009; COD 1563740). The relaxed volume is 2.7% larger. In the measured cell, the relaxed fractional coordinates put every atom within 0.04 Å of its measured place."], "notes_on_the_results": {"notes": ["Relaxed Zn₂Mo₃O₈: space group P6_3mc, 26 atoms in the primitive cell, 11.33 Å³ per atom, 6.16 g/cm³", "Neighbours: Zn1 has 4 O (1 at 1.97 and 3 at 1.99 Å) [ZnO₄ tetrahedron, angles 103 to 115°]. Zn2 has 6 O (3 at 2.06 and 3 at 2.18 Å) [ZnO₆ octahedron, angles 76 to 96°]. Mo has 6 O at 1.96 to 2.17 Å and 2 Mo at 2.54 Å [MoO₆ octahedron, uneven bonds, angles 79 to 100°]. O1 has 3 Mo at 2.03 Å. O2 has 1 Zn at 1.97 Å and 3 Mo at 2.17 Å. O3 has 2 Mo at 1.96 Å and 1 Zn at 2.06 Å. O4 has 2 Zn at 1.99 and 2.18 Å and 2 Mo at 2.09 Å. The shortest Zn–Mo distance is 3.28 Å and Zn–Zn 3.42 Å.", "Formation energy: −1.793 eV per atom, from hcp Zn (space group P6_3/mmc), bcc Mo (space group Im-3m) and O₂ molecules.", "Magnetism: no moments survive from a start with parallel spins.", "Band gap (PBE): 1.67 eV, indirect, from a point near k = (0.29, 0.24, 0) to a point near k = (0.43, 0, 0). At their nearest, the two edges' k-points lie 0.26 Å⁻¹ apart. The least direct gap is 1.70 eV, at a point near k = (0.4, 0, 0). Here k is in the reciprocal axes of the conventional cell."]}, "run_times": {"this_calculation": ["The learned potential PET-MAD, first guess at the structure, which DFT may not use (26 atoms): 13 s on 4 vCPUs (AMD EPYC).", "VASP, PBE single point, 2 runs (26 atoms): 54 s (75 k-points) and 2.2 min (32 k-points, spin-polarised, light settings) on 32 vCPUs (AMD EPYC).", "The learned potential PET-OMat, finite-difference Hessian to precondition DFT's relaxation (26 atoms): 11 s on 4 vCPUs (AMD EPYC).", "VASP, PBE relaxation (26 atoms, 32 k-points, 4 steps): 3.0 min on 32 vCPUs (AMD EPYC).", "VASP, PBE single point with band energies (26 atoms, 48 k-points, bands at 65 k-points): 4.2 min on 32 vCPUs (AMD EPYC).", "Together these used 5.5 vCPU-hours."]}}